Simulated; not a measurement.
{"formula": "Ti5FeRh6", "space_group": "Immm", "property": "magnetic ground state among collinear orders", "method": {"name": "r²SCAN", "program": "dft", "known_error": "On metals of V to Ni other than oxides and halides in our tests, it told rightly whether a magnet has a net moment or is an antiferromagnet in 82 of 96, made strong magnets' net moments 14% too large on average, and gave moments to 13 of 22 that have no magnetic order. Its competing phases and elements may have used any of our builds. Put on one zero, their energies agreed within 0.13 meV per atom in nine of ten, but about one magnetic run in fifty ended in another state."}, "notes": ["The moments are spins alone, and a site's is that within a sphere whose radius is about 0.4 of its atom's shortest bond.", "A label such as Ti1 counts that element's sites, in the structure's order.", "Moments that are too large can reverse the polarisation's sign, as they do in iron.", "r²SCAN puts the magnetic metals Cr, Fe and Co too low in energy beside many of their compounds, so one that has been made can seem unstable, most of all where that element is among its competing phases.", "In our tests r²SCAN made most magnetic metals' net moments too large, a few by over half. A weak moment can be several times too large, and even a large one may not be real."], "caution": "Some of these results are doubtful; see the notes after them.", "values": {"magnetic_order": "ferromagnetic", "kind_of_order_is_decided_in_this_method": false, "net_moment_μB_per_formula_unit": 1.64, "magnetisation_T": 0.11, "site_moments_μB": {"Ti1": -0.07, "Ti2": -0.43, "Ti3": -0.16, "Fe": 2.92, "Rh1": 0.16, "Rh2": 0.08}, "spin_polarisation_at_fermi_level_percent": -14, "list_of_orders": [{"order": "parallel spins", "energy_meV_per_magnetic_atom": 0}, {"order": "spins opposed in none of the Fe–Fe pairs at 4.15 Å, none at 6.81 Å and all at 7.31 Å", "energy_meV_per_magnetic_atom": 0.6}, {"order": "spins opposed in none of the Fe–Fe pairs at 4.15 Å, half at 6.81 Å and 3/4 at 7.31 Å", "energy_meV_per_magnetic_atom": 24}, {"order": "spins opposed in none of the Fe–Fe pairs at 4.15 Å, all at 6.81 Å and half at 7.31 Å", "energy_meV_per_magnetic_atom": 26}, {"order": "spins opposed in all of the Fe–Fe pairs at 4.15 Å, all at 6.81 Å and half at 7.31 Å", "energy_meV_per_magnetic_atom": 138}]}, "structure": {"cell": {"a": 4.152, "b": 6.819, "c": 12.241}, "sites": [["Ti", "2a", 0, 0, 0], ["Ti", "4i", 0, 0, 0.3605], ["Ti", "4j", 0.5, 0, 0.1833], ["Fe", "2d", 0.5, 0, 0.5], ["Rh", "4h", 0, 0.2824, 0.5], ["Rh", "8l", 0, 0.2309, 0.1675]], "relaxed_in": "r²SCAN", "starting_structure": "a guess, made by putting other elements into another crystal's structure, and relaxing or resizing it with learned potentials"}, "ground_state": {"method": "r²SCAN", "program": "dft", "energy_above_hull_meV_per_atom": 12}, "notes_on_the_results": {"notes": ["By their coarse meshes of k-points, the list's energies can be several meV off.", "The polarisation is averaged over about 0.1 eV, and is negative since it favours the minority spin.", "The magnetic order is undecided, since the lowest states are too close to rank with confidence. One of them has opposed spins and no net moment, and the values are for another. The opposed moments on Ti are too small to count in the order's name, and over 0.5 μB they would make it ferrimagnetic.", "This is the lowest state found from eight collinear starts. The list's distances and energies, per Fe, are from rougher runs with fewer k-points, on the structure relaxed from parallel spins. With the full k-points, and relaxed only where that promised a gain, the best other state lies 3.3 meV per Fe higher. The list leaves out further states, from +156 up."]}}